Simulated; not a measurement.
{"material": "amorphous SiO₂/largely crystalline HfO₂ with an oxide layer of 75% Nd and 25% In", "family": "dipole layers between amorphous silica and largely crystalline hafnia", "design": {"dopant": "In", "codopant": "Nd", "share": 75}, "added_cations_1e14_per_cm2": {"In": 1.81, "Nd": 5.44}, "method": "Learned potentials made this structure. NEP89 quenched the two films, and PET-MAD relaxed them, and then, with every mass set to 25 u, melted the middle of the stack at 5000 K, held it at 3200 K for 4.5 ps, cooled it to 1400 K in 9 ps and then to 100 K, and relaxed it. r²SCAN in our DFT code at 500 eV (PAW, Γ point, dipole correction) then relaxed it for up to 12 steps, towards 0.12 eV/Å. Atoms tagged 0 stayed where the potentials put them, and those tagged 2 moved as one body. The undoped stacks' and crystalline oxides' values were calculated beforehand in our DFT code, with the same PAW files. A threshold shift is the vacuum step of a blank, which is the same stack with a layer of HfO₂, less this stack's. The learned potential is poor for open 4f shells, so it melted La in place of Nd, and only the DFT relaxation tells the two apart. There Nd is trivalent, with its 4f electrons held in the core, so their levels are left out of the gap.", "check_against_measurements": "This method missed its check: for six elements, differences between mean shifts were 0.32 V off, where 0.25 was allowed and predicting no change gives 0.44. That supports a large change's direction, and not its size. The other quantities are unchecked. No measured shift was compared for In. No measured shift was compared for Nd.", "limits": "There is no silicon channel, gate metal or fixed charge, and the layer was put at the interface by hand. The potentials have no explicit long-range electrostatics. PET-MAD's energies favour large dipoles more than r²SCAN's do, so it probably exaggerates differences between layers. The slab's free faces can set its gap. The melt's height is fixed by an assumed volume for each oxide, which the added thickness mostly repeats.", "note": "This is one small glass. Its step scatters from glass to glass by 0.6 to 1.2 V, depending on the layer, so only the mean of many is a prediction. A state's shares are as our DFT code divides it among the atoms, and another division would give other shares.", "caution": "Some of these results are doubtful; see the notes after them.", "zero_of_the_shifts": "The blank only adds HfO₂ to HfO₂, which should shift nothing, yet its vacuum step lies 0.26 ± 0.05 V from that of the stack with no layer, for an unknown cause. So the zero of these shifts is unsure by about that much, and those from the blank were mostly more negative than the measured ones.", "threshold_shift_of_all_cells_V": {"mean": -0.506, "standard_error": 0.07, "cells": 128, "mean_from_the_stack_with_no_layer": -0.242}, "r2SCAN": {"vacuum_step_hafnia_less_silica_eV": -0.653, "slab_gap_eV": 3.517, "highest_filled_state_shares": {"O": 0.95, "Si": 0.0, "Hf": 0.05, "In": 0.0, "Nd": 0.01}, "lowest_empty_state_shares": {"O": 0.57, "Si": 0.06, "Hf": 0.02, "In": 0.3, "Nd": 0.05}, "threshold_shift_V": -0.987, "largest_force_left_eV_per_angstrom": 0.093, "dopants": {"In": {"effective_coordination_number": 4.15, "oxygen_bond_angstrom": 2.078, "share_of_its_oxygens_on_Si": 0.78, "share_of_its_oxygens_on_Hf": 0.44}, "Nd": {"effective_coordination_number": 5.71, "oxygen_bond_angstrom": 2.405, "share_of_its_oxygens_on_Si": 0.3, "share_of_its_oxygens_on_Hf": 0.74}}, "Si_O_Si_bridges": 42, "oxygens_on_one_Si": 12, "O_O_bonds": 0}, "HSE06_on_that_structure": {"vacuum_step_hafnia_less_silica_eV": -0.734, "slab_gap_eV": 4.6}, "structure_from_the_learned_potentials": {"cell_angstrom": [10.5, 10.5, 29.0], "elements": "O O Si O Si O Si O O O O Si O Si O O Si O O O O O O Si O O O O Si O O O Si Si Si O O Si O O Si O Si O O Si Si O O Si O Si Si O Si Si O O O O O O O O O O O Si O O Si Si O O Hf Hf O O O Hf Hf O O O O Hf Hf O Hf O Hf Hf O O O O O O O Hf Hf O O O O O O O O O Hf Hf O O O Hf Hf O O Hf O Hf O O O O Hf O Hf Hf O Hf Hf O O O O O Hf O Hf O O O In O O O O Nd O Nd O Nd O In Nd O O O O Nd O Nd", "tags": "00001100111011010101000000110000100001011011001110101111010001100100101011122122111212212221211121221111211112211212122221222111222112221212122111111111111111111111", "positions_angstrom": [[2.664, 7.051, 7.287], [5.564, 3.476, 7.758], [6.219, 0.589, 6.788], [2.446, 10.055, 8.698], [3.717, 2.98, 11.79], [7.163, 10.261, 10.15], [6.163, 3.412, 6.257], [1.375, 8.033, 5.254], [8.096, 6.011, 14.101], [6.891, 7.009, 9.925], [10.123, 7.825, 12.008], [8.824, 4.387, 7.076], [5.882, 4.928, 10.854], [6.415, 3.462, 11.39], [7.292, 1.156, 7.9], [0.889, 5.688, 10.977], [5.41, 6.345, 5.764], [4.23, 6.85, 9.731], [6.736, 7.254, 5.455], [0.215, 10.363, 9.912], [0.376, 8.959, 7.505], [8.032, 5.595, 7.755], [9.531, 3.603, 8.316], [0.558, 3.048, 8.338], [3.46, 4.846, 8.336], [6.916, 9.828, 6.053], [5.224, 2.967, 12.419], [6.534, 2.414, 10.15], [0.179, 8.973, 5.907], [4.008, 6.889, 5.07], [3.392, 2.081, 8.358], [5.607, 4.732, 5.44], [1.737, 5.413, 12.347], [7.649, 8.38, 6.246], [3.836, 6.4, 8.214], [9.908, 4.815, 5.935], [5.872, 1.86, 5.791], [1.553, 1.314, 13.153], [5.21, 6.528, 7.363], [1.219, 8.007, 9.807], [10.47, 1.368, 10.489], [7.77, 8.082, 7.856], [5.524, 6.479, 10.665], [9.392, 6.88, 9.656], [9.162, 8.438, 5.608], [3.307, 0.58, 7.736], [8.038, 6.824, 8.785], [2.914, 1.638, 12.275], [0.604, 5.077, 13.501], [0.934, 4.253, 5.829], [2.461, 6.764, 12.843], [4.21, 3.451, 8.622], [7.468, 1.21, 9.551], [5.346, 5.488, 14.543], [1.031, 9.356, 8.937], [6.776, 6.255, 14.956], [0.987, 2.714, 5.208], [4.023, 3.288, 10.243], [1.383, 4.032, 7.359], [1.86, 5.415, 5.196], [4.829, 0.07, 7.484], [0.885, 2.605, 9.865], [8.95, 1.65, 10.088], [2.594, 0.757, 6.281], [7.766, 3.491, 6.276], [7.854, 3.601, 12.058], [0.278, 0.039, 5.4], [2.464, 6.873, 5.667], [5.495, 7.349, 12.025], [0.528, 1.597, 7.589], [0.165, 7.125, 10.66], [1.073, 1.298, 6.06], [7.484, 7.308, 19.627], [10.066, 7.053, 20.274], [7.317, 9.636, 14.998], [2.409, 8.765, 23.509], [0.939, 8.768, 22.116], [4.745, 10.319, 20.292], [8.91, 8.776, 21.909], [2.411, 1.763, 23.509], [9.012, 8.9, 19.518], [4.948, 3.617, 20.338], [7.758, 0.929, 15.751], [1.264, 0.017, 23.93], [9.732, 0.143, 20.214], [2.41, 5.261, 23.507], [10.327, 3.515, 22.394], [10.31, 3.082, 20.131], [7.664, 5.267, 23.493], [3.708, 7.014, 23.879], [5.073, 7.016, 22.404], [4.308, 1.804, 19.674], [3.707, 0.014, 23.884], [9.424, 5.674, 18.164], [10.416, 8.553, 18.112], [3.165, 3.979, 15.76], [8.91, 1.766, 21.911], [3.543, 8.791, 18.148], [0.942, 5.264, 22.11], [5.071, 0.016, 22.406], [0.595, 6.712, 18.061], [4.611, 5.488, 17.952], [4.685, 6.997, 20.235], [2.07, 6.255, 19.255], [3.656, 8.77, 21.923], [9.297, 9.233, 14.948], [8.879, 1.728, 17.953], [2.348, 0.604, 19.709], [6.528, 1.521, 19.423], [6.186, 8.767, 22.11], [5.074, 3.515, 22.403], [1.125, 2.181, 18.804], [6.247, 2.983, 16.734], [6.188, 1.764, 22.117], [1.349, 2.385, 14.347], [10.329, 7.016, 22.392], [6.58, 0.93, 17.464], [8.961, 7.019, 23.862], [6.518, 0.014, 23.928], [7.663, 8.767, 23.495], [8.914, 5.268, 21.908], [4.971, 4.426, 16.344], [1.263, 3.516, 23.93], [8.959, 0.018, 23.872], [3.66, 1.762, 21.923], [6.843, 5.787, 16.514], [1.219, 4.15, 15.505], [5.72, 9.868, 16.401], [7.665, 1.765, 23.499], [10.325, 0.018, 22.396], [3.708, 3.511, 23.879], [8.449, 1.99, 19.871], [8.506, 5.693, 19.939], [6.188, 5.267, 22.109], [6.518, 3.519, 23.924], [1.266, 7.013, 23.925], [4.509, 1.279, 17.766], [8.958, 3.517, 23.864], [3.092, 9.305, 19.955], [3.66, 5.262, 21.923], [3.709, 5.246, 19.743], [0.942, 1.767, 22.114], [6.52, 7.018, 23.923], [7.813, 3.9, 19.468], [4.308, 7.29, 13.764], [3.12, 8.376, 14.985], [9.601, 3.451, 15.088], [6.3, 7.793, 14.845], [2.758, 3.219, 19.174], [5.766, 7.809, 18.15], [0.938, 6.16, 16.128], [10.118, 0.969, 15.756], [0.278, 1.392, 12.085], [7.742, 8.786, 11.635], [0.602, 3.405, 17.229], [9.098, 4.377, 13.362], [0.781, 8.041, 14.246], [1.461, 10.404, 13.96], [1.311, 0.801, 17.239], [2.802, 4.224, 12.294], [7.545, 9.628, 18.33], [8.444, 3.91, 17.036], [6.928, 10.033, 13.189], [3.288, 10.314, 16.328]]}, "structure_after_r2SCAN": {"cell_angstrom": [10.5, 10.5, 29.0], "elements": "O O Si O Si O Si O O O O Si O Si O O Si O O O O O O Si O O O O Si O O O Si Si Si O O Si O O Si O Si O O Si Si O O Si O Si Si O Si Si O O O O O O O O O O O Si O O Si Si O O Hf Hf O O O Hf Hf O O O O Hf Hf O Hf O Hf Hf O O O O O O O Hf Hf O O O O O O O O O Hf Hf O O O Hf Hf O O Hf O Hf O O O O Hf O Hf Hf O Hf Hf O O O O O Hf O Hf O O O In O O O O Nd O Nd O Nd O In Nd O O O O Nd O Nd", "tags": "00001100111011010101000000110000100001011011001110101111010001100100101011122122111212212221211121221111211112211212122221222111222112221212122111111111111111111111", "positions_angstrom": [[2.664, 7.051, 7.287], [5.564, 3.476, 7.758], [6.219, 0.589, 6.788], [2.446, 10.055, 8.698], [3.704, 3.072, 11.79], [7.254, 10.205, 10.126], [6.163, 3.412, 6.257], [1.375, 8.033, 5.254], [7.921, 6.348, 13.635], [6.915, 7.008, 9.931], [10.09, 7.858, 11.95], [8.824, 4.387, 7.076], [5.869, 4.937, 10.818], [6.4, 3.465, 11.369], [7.292, 1.156, 7.9], [0.901, 5.727, 10.887], [5.41, 6.345, 5.764], [4.234, 6.869, 9.719], [6.736, 7.254, 5.455], [0.201, 10.394, 9.89], [0.376, 8.959, 7.505], [8.032, 5.595, 7.755], [9.531, 3.603, 8.316], [0.558, 3.048, 8.338], [3.46, 4.846, 8.336], [6.916, 9.828, 6.053], [5.207, 3.022, 12.422], [6.5, 2.354, 10.172], [0.179, 8.973, 5.907], [4.008, 6.889, 5.07], [3.392, 2.081, 8.358], [5.607, 4.732, 5.44], [1.741, 5.536, 12.273], [7.649, 8.38, 6.246], [3.836, 6.4, 8.214], [9.908, 4.815, 5.935], [5.872, 1.86, 5.791], [1.507, 1.453, 13.134], [5.21, 6.528, 7.363], [1.232, 8.046, 9.795], [10.445, 1.392, 10.475], [7.77, 8.082, 7.856], [5.528, 6.495, 10.652], [9.409, 6.889, 9.61], [9.162, 8.438, 5.608], [3.307, 0.58, 7.736], [8.042, 6.827, 8.778], [2.872, 1.749, 12.268], [0.565, 5.248, 13.388], [0.934, 4.253, 5.829], [2.416, 6.923, 12.723], [4.21, 3.451, 8.622], [7.471, 1.176, 9.559], [5.262, 5.68, 14.306], [1.022, 9.387, 8.931], [6.714, 6.407, 14.7], [0.987, 2.714, 5.208], [4.016, 3.307, 10.237], [1.383, 4.032, 7.359], [1.86, 5.415, 5.196], [4.829, 0.07, 7.484], [0.885, 2.612, 9.861], [8.939, 1.691, 10.057], [2.594, 0.757, 6.281], [7.766, 3.491, 6.276], [7.842, 3.625, 12.019], [0.278, 0.039, 5.4], [2.464, 6.873, 5.667], [5.507, 7.419, 11.976], [0.528, 1.597, 7.589], [0.166, 7.158, 10.612], [1.073, 1.298, 6.06], [7.317, 7.53, 19.359], [9.92, 7.279, 20.012], [7.288, 9.761, 14.928], [2.257, 9.023, 23.26], [0.786, 9.026, 21.866], [4.63, 10.566, 20.036], [8.757, 9.034, 21.659], [2.259, 2.022, 23.259], [8.871, 9.121, 19.262], [4.83, 3.874, 20.081], [7.678, 1.096, 15.555], [1.111, 0.275, 23.68], [9.579, 0.364, 19.974], [2.258, 5.52, 23.257], [10.174, 3.773, 22.144], [10.182, 3.326, 19.916], [7.511, 5.525, 23.244], [3.556, 7.272, 23.63], [4.921, 7.274, 22.154], [4.175, 2.058, 19.428], [3.555, 0.273, 23.635], [9.263, 5.903, 17.907], [10.307, 8.783, 17.898], [3.095, 4.274, 15.607], [8.758, 2.024, 21.662], [3.423, 9.036, 17.904], [0.79, 5.522, 21.861], [4.919, 0.274, 22.156], [0.438, 6.924, 17.85], [4.642, 5.773, 17.704], [4.499, 7.311, 19.969], [1.958, 6.41, 18.951], [3.503, 9.028, 21.674], [9.283, 9.407, 14.798], [8.878, 1.924, 17.74], [2.213, 0.832, 19.495], [6.418, 1.732, 19.165], [6.033, 9.025, 21.86], [4.922, 3.773, 22.153], [1.005, 2.403, 18.598], [6.185, 3.154, 16.515], [6.035, 2.022, 21.867], [1.262, 2.576, 14.26], [10.176, 7.274, 22.142], [6.417, 1.167, 17.212], [8.808, 7.277, 23.612], [6.365, 0.272, 23.678], [7.51, 9.025, 23.245], [8.761, 5.526, 21.659], [4.952, 4.625, 16.133], [1.111, 3.774, 23.68], [8.806, 0.277, 23.622], [3.507, 2.021, 21.673], [6.929, 5.734, 16.147], [1.149, 4.381, 15.37], [5.556, 10.105, 16.188], [7.513, 2.023, 23.25], [10.173, 0.277, 22.147], [3.555, 3.769, 23.629], [8.338, 2.2, 19.628], [8.346, 5.921, 19.681], [6.035, 5.525, 21.859], [6.366, 3.777, 23.675], [1.113, 7.271, 23.675], [4.352, 1.538, 17.517], [8.806, 3.775, 23.615], [2.992, 9.542, 19.721], [3.507, 5.52, 21.673], [3.632, 5.511, 19.472], [0.789, 2.025, 21.865], [6.367, 7.276, 23.673], [7.704, 4.109, 19.22], [4.238, 7.505, 13.656], [3.018, 8.546, 14.857], [9.511, 3.661, 14.921], [6.215, 7.923, 14.976], [2.644, 3.455, 18.931], [5.615, 8.101, 17.882], [0.806, 6.437, 15.896], [10.024, 1.169, 15.555], [0.242, 1.413, 12.068], [7.732, 8.699, 11.641], [0.489, 3.714, 17.085], [9.029, 4.637, 13.225], [0.751, 8.196, 14.144], [1.431, 10.583, 14.008], [1.213, 1.06, 17.021], [2.822, 4.356, 12.258], [7.431, 9.804, 18.013], [8.409, 4.054, 16.876], [6.825, 9.975, 13.114], [3.15, 10.526, 16.149]]}, "notes_on_the_results": {"known_limit": "Where our DFT code holds a lanthanide's 4f shell in the core, it uses pslibrary's PAW files with an added f projector. That projector was set by agreement with VASP, so a repeat in VASP isn't wholly independent. "}, "run_times": ["melt and quench of 2 cells with the learned potential PET-MAD, 64 runs (164 atoms): 2,383 to 6,488 s each on 4 vCPUs (AMD EPYC, Intel Xeon).", "r²SCAN relaxation in our DFT code, 128 runs (164 atoms): 178 to 1,226 s each on 16 vCPUs (AMD EPYC, Intel Xeon).", "HSE06 single point in our DFT code, 4 runs (164 atoms): 500 to 1,017 s each on 16 vCPUs (AMD EPYC, Intel Xeon)."]}